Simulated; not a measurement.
{"formula": "Mg3SiO4F2", "space_group": "Pnma", "property": "Bader charges", "method": {"name": "r²SCAN, with Bader's analysis of the density", "program": "our DFT code", "known_error": "In our tests on over 100 crystals, our DFT code's and VASP's mean charges of an element differed by 0.01 e in the median, and by about 0.3 e at most, in perchlorates, where our DFT code's match a calculation with all the electrons."}, "notes": ["A Bader charge is not an oxidation state: in a salt it's usually smaller, and in an alloy it also counts how the atoms share the space.", "Our own script averages the atoms' charges, and gives any maximum of the density on a bond between two like atoms of a non-metal or metalloid to those atoms.", "The remaining notes are on the crystal's structure and ground state.", "The gap in r²SCAN is typically 20 to 30% too narrow, by our tests."], "values": {"mean_charges_e": {"Mg": 1.78, "Si": 3.3, "O": -1.7, "F": -0.91}, "mean_basin_volumes_Å3": {"Mg": 4.6, "Si": 2.8, "O": 15.1, "F": 14.1}}, "structure": {"cell": {"a": 10.248, "b": 8.718, "c": 4.707}, "sites": [["Mg", "4c", 0.0933, 0.25, 0.0065], ["Mg", "8d", 0.1328, 0.5698, 0.51], ["Si", "4c", 0.2802, 0.25, 0.5806], ["O", "4c", 0.279, 0.25, 0.2378], ["O", "4c", 0.4261, 0.25, 0.7226], ["O", "8d", 0.2086, 0.103, 0.7325], ["F", "8d", 0.0331, 0.0846, 0.2732]], "relaxed_in": "r²SCAN", "starting_structure": "a measured one from the Crystallography Open Database"}, "ground_state": {"method": "r²SCAN", "program": "our DFT code", "energy_above_hull_meV_per_atom": 0, "magnetic_order": "none"}, "run_times": {"this_property": ["Our DFT code, r²SCAN single point with Bader charges (40 atoms, 96 k-points): 13 s on 16 vCPUs (AMD EPYC)."]}}